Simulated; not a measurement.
{"material": "TaSn₂ on InGaP₂(001)", "family": "metallic compounds on III–V and II–VI semiconductors", "design": {"semiconductor": "InGaP2", "face": "(001)", "contact": "TaSn2"}, "name": "TaSn₂ on InGaP₂(001)", "semiconductor": "InGaP2", "semiconductor_face": "(001)", "contact": "TaSn2", "contact_structure": "relaxed from COD 1527604", "contact_space_group": "Fddd", "spin": "none, so any magnetic order is left out", "terminating_element": null, "segregated_element": null, "method": "Periodic cells of alternating semiconductor and contact, each with two interfaces and its own orientation of the contact, which takes the strain. The learned potential PET-MAD chose each cell's endings and arrangement. Our DFT code then relaxed all but the semiconductor's middle in r²SCAN (PAW, 480 eV). A barrier joins r²SCAN's Fermi level to the bulk's HSE06 band edges through the electrostatic potential in that middle, with spin–orbit coupling in the valence edge. It and the interface energy are means of the cell's two interfaces. The interface energy is against the bulk semiconductor and the strained contact, whose strain energy is the learned potential's, at the chemical potentials given, which are in the middle of any range that is left free, and against the pure element for any added atoms. That with no reservoir has each cell at the potentials that favour it least, of those that the two crystals allow with the difference between the two mixed elements held as given. A relaxation has settled once its forces are under 0.12 eV/Å and the next step promises under 0.03 eV, or once they are under 0.35 eV/Å and two steps have gained under 0.03 eV.", "check_against_measurements": {"summary": "This method failed its comparison with measurements on such contacts. Against 47 published barriers of cleanly laid contacts on III–V crystals, nearly all pure metals and two on an antimony-covered face, it was 0.30 eV off (root mean square), and 0.19 eV too low on average. The difference between two contacts on one crystal was 0.22 eV off, which is worse than the 0.17 eV of predicting none, though the difference between two semiconductors under one metal did beat that. These compounds, the ordered alloys and interface energies are unchecked. So these values are this method's, and aren't known to be a real contact's.", "properties": {}}, "notes": ["every interface is clean and at 0 K; the search lets the outer 3 to 4 Å of each crystal mix, which for a reactive metal can take up most or all of the contact, as that may be only 11 Å thick", "the search is short and can miss the lowest arrangement, and the barriers have no image lowering or band bending", "the k-mesh is shifted to leave out the zone's centre, so states at a band's very edge aren't sampled; a negative barrier means that the Fermi level lies in the band, and its size is rough", "VASP supplied the band edges' small steps from the k-mesh to the true extrema, and the spin–orbit shift", "the two mixed elements' chemical potentials differ as the energies of formation of InP and GaP do, or as nearly as the contact allows", "InGaP₂ is an ordered crystal, which stands for the alloy with equal parts"], "caution": "Some of these results are doubtful; see the notes after them.", "electron_barrier_eV": 0.95, "hole_barrier_eV": 0.79, "hse06_band_gap_eV": 1.73, "interface_energy_J_per_m2": 0.73, "interface_energy_with_no_reservoir_J_per_m2": 0.92, "values_are": "means over the cells", "cells_without_a_result": 0, "barrier_standard_error_eV": 0.09, "barrier_standard_error_is": "from these cells' scatter", "chemical_potentials_against_the_elements_eV": {"In": -0.35, "Ga": -0.64, "P": -0.35, "Ta": -0.11, "Sn": -0.06}, "cells": [{"contact_face": "(001)", "contact_strains_percent": [-0.1, -4.0], "area_angstrom2": 80.1, "formula": "Ga20In20P47Sn42Ta25", "electron_barrier_eV": 0.88, "hole_barrier_eV": 0.85, "interface_energy_J_per_m2": 0.72, "rough_electron_barriers_at_the_semiconductors_upper_and_lower_faces_from_the_field_in_its_middle_eV": [0.69, 1.07], "k_mesh": [6, 2, 1], "largest_force_eV_per_angstrom": 0.116, "relaxation_settled": true, "thickest_mixed_layer_angstrom": 1.5, "contact_atoms": 67, "contact_atoms_over_3.6_angstrom_from_the_semiconductors": 40, "structure_from_the_learned_potential": {"lattice_angstrom": [[4.002, 4.002, 0.0], [-12.006, 8.004, 0.0], [5.562, -3.412, 42.256]], "species": ["Sn", "Sn", "Sn", "Ta", "Ta", "Ta", "Ta", "Ta", "Ta", "Sn", "Sn", "Sn", "P", "P", "P", "P", "P", "Sn", "P", "In", "In", "In", "In", "In", "P", "P", "P", "P", "P", "Ga", "Ga", "Ga", "Ga", "Ga", "P", "P", "P", "P", "P", "In", "In", "In", "In", "In", "P", "P", "P", "P", "P", "Ga", "Ga", "Ga", "Ga", "Ga", "P", "P", "P", "P", "P", "In", "In", "In", "In", "In", "P", "P", "P", "P", "P", "Ga", "Ga", "Ga", "Ga", "Ga", "P", "P", "P", "P", "P", "In", "In", "In", "In", "In", "P", "P", "P", "P", "P", "Ga", "Ga", "Ga", "Ga", "Ga", "P", "P", "P", "Ta", "P", "P", "P", "Sn", "Sn", "Ta", "Ta", "Ta", "Ta", "Ta", "Ta", "Sn", "Sn", "Sn", "Sn", "Sn", "Sn", "Sn", "Sn", "Sn", "Sn", "Sn", "Sn", "Ta", "Ta", "Ta", "Ta", "Ta", "Ta", "Sn", "Sn", "Sn", "Sn", "Sn", "Sn", "Sn", "Sn", "Sn", "Sn", "Sn", "Sn", "Ta", "Ta", "Ta", "Ta", "Ta", "Ta", "Sn", "Sn", "Sn", "Sn", "Sn", "Sn", "Sn", "Sn", "Sn"], "cartesian_positions_angstrom": [[-5.276, 7.138, -15.229], [-10.646, 8.468, -15.181], [0.114, 5.723, -15.024], [-1.952, 3.776, -14.094], [-5.944, 9.761, -14.094], [-8.591, 10.406, -14.005], [-4.589, 4.586, -13.978], [-7.294, 5.132, -13.974], [0.729, 3.075, -13.73], [-7.947, 7.767, -13.582], [-2.488, 6.505, -13.506], [-1.257, 1.093, -13.344], [-3.569, 3.174, -12.292], [-5.641, 6.112, -12.25], [-10.197, 9.344, -12.231], [-6.868, 11.178, -12.227], [-5.048, 8.324, -12.212], [-1.07, 4.538, -11.512], [1.455, 4.236, -11.255], [-5.956, 9.815, -10.138], [-5.94, 5.307, -9.858], [-2.134, 2.414, -9.817], [2.004, 2.16, -9.826], [-2.025, 6.515, -9.695], [-8.002, 6.014, -8.47], [-7.926, 9.96, -8.425], [-0.037, 1.988, -8.335], [-4.05, 5.98, -8.277], [-0.013, 6.059, -8.182], [-8.013, 7.977, -7.088], [-3.99, 4.038, -6.912], [-4.078, 8.034, -7.065], [0.039, -0.025, -7.06], [0.041, 3.99, -7.002], [-9.986, 7.995, -5.738], [-2.061, 8.02, -5.71], [-6.042, 8.008, -5.728], [2.052, 3.982, -5.723], [-1.957, 4.007, -5.68], [-6.003, 10.005, -4.164], [-2.001, 6.003, -4.164], [-6.003, 6.003, -4.164], [2.001, 2.001, -4.164], [-2.001, 2.001, -4.164], [-8.004, 6.003, -2.616], [0.0, 6.003, -2.616], [-4.002, 6.003, -2.616], [-8.004, 10.005, -2.616], [0.0, 2.001, -2.616], [-8.004, 8.004, -1.308], [-4.002, 4.002, -1.308], [-4.002, 8.004, -1.308], [0.0, 0.0, -1.308], [0.0, 4.002, -1.308], [-10.005, 8.004, 0.0], [-2.001, 8.004, 0.0], [-6.003, 8.004, 0.0], [2.001, 4.002, 0.0], [-2.001, 4.002, 0.0], [-6.003, 10.005, 1.549], [-2.001, 6.003, 1.549], [-6.003, 6.003, 1.549], [2.001, 2.001, 1.549], [-2.001, 2.001, 1.549], [-8.004, 6.003, 3.098], [0.0, 6.003, 3.098], [-4.002, 6.003, 3.098], [-8.004, 10.005, 3.098], [0.0, 2.001, 3.098], [-8.004, 8.004, 4.406], [-4.002, 4.002, 4.406], [-4.002, 8.004, 4.406], [0.0, 0.0, 4.406], [0.0, 4.002, 4.406], [-10.012, 8.024, 5.768], [-1.998, 8.007, 5.672], [-6.014, 8.031, 5.735], [1.999, 4.014, 5.707], [-1.985, 3.926, 5.706], [-1.828, 5.982, 7.146], [-6.098, 5.987, 7.212], [1.935, 2.07, 7.305], [-6.054, 10.018, 7.318], [-1.987, 1.951, 7.344], [-3.93, 5.955, 8.509], [-8.075, 10.048, 8.869], [-8.023, 5.944, 8.882], [-0.007, 5.829, 8.887], [-0.042, 2.134, 8.948], [-3.517, 4.041, 9.687], [-3.76, 7.797, 9.908], [-0.008, 0.111, 10.101], [-8.175, 8.015, 10.108], [-0.998, 3.444, 10.856], [-1.848, 7.635, 11.241], [1.938, 4.591, 11.355], [-10.075, 7.923, 11.511], [0.12, 6.272, 11.537], [-4.939, 6.91, 11.782], [-6.576, 8.431, 11.804], [-2.644, 4.11, 12.949], [-7.758, 5.573, 13.138], [2.844, 2.991, 13.156], [-5.037, 4.89, 13.287], [0.126, 3.923, 13.344], [-6.416, 10.313, 13.41], [-2.987, 6.826, 13.416], [-8.429, 8.296, 13.513], [-1.74, 1.865, 13.536], [0.862, 1.096, 14.394], [-0.364, 6.388, 14.683], [-5.709, 7.598, 14.695], [-8.903, 6.831, 15.958], [-3.514, 5.444, 15.935], [1.842, 4.272, 15.963], [-7.925, 9.848, 15.956], [-6.567, 4.495, 15.924], [-1.185, 3.341, 15.967], [-5.726, 7.697, 17.632], [-0.361, 6.376, 17.641], [0.958, 1.045, 17.477], [-7.72, 5.69, 18.341], [-2.374, 4.38, 18.37], [2.966, 3.03, 18.322], [-6.376, 10.376, 18.439], [-5.051, 5.031, 18.436], [0.304, 3.703, 18.44], [-8.385, 8.371, 19.329], [-3.057, 7.039, 19.332], [-1.678, 1.698, 19.306], [-5.252, 9.265, 20.883], [-3.925, 3.928, 20.856], [1.437, 2.575, 20.85], [-6.192, 6.146, 20.876], [-0.828, 4.813, 20.856], [-7.505, 11.487, 20.857], [-8.374, 8.36, 22.386], [-3.063, 7.037, 22.371], [-1.707, 1.692, 22.362], [-5.72, 7.698, 23.297], [-0.382, 6.368, 23.239], [0.967, 1.029, 23.263], [-7.721, 5.691, 23.383], [-2.38, 4.365, 23.32], [2.97, 3.034, 23.351], [-6.378, 10.372, 24.196], [-5.044, 5.029, 24.137], [0.292, 3.7, 24.111], [-4.2, 8.098, 25.814], [-2.829, 2.788, 25.698], [-9.499, 9.485, 25.727], [-7.243, 7.263, 25.774], [-1.942, 5.932, 25.697], [-0.592, 0.638, 25.75]]}, "structure_relaxed_in_r2scan": {"lattice_angstrom": [[4.002, 4.002, 0.0], [-12.006, 8.004, 0.0], [5.56, -3.402, 42.343]], "species": ["Sn", "Sn", "Sn", "Ta", "Ta", "Ta", "Ta", "Ta", "Ta", "Sn", "Sn", "Sn", "P", "P", "P", "P", "P", "Sn", "P", "In", "In", "In", "In", "In", "P", "P", "P", "P", "P", "Ga", "Ga", "Ga", "Ga", "Ga", "P", "P", "P", "P", "P", "In", "In", "In", "In", "In", "P", "P", "P", "P", "P", "Ga", "Ga", "Ga", "Ga", "Ga", "P", "P", "P", "P", "P", "In", "In", "In", "In", "In", "P", "P", "P", "P", "P", "Ga", "Ga", "Ga", "Ga", "Ga", "P", "P", "P", "P", "P", "In", "In", "In", "In", "In", "P", "P", "P", "P", "P", "Ga", "Ga", "Ga", "Ga", "Ga", "P", "P", "P", "Ta", "P", "P", "P", "Sn", "Sn", "Ta", "Ta", "Ta", "Ta", "Ta", "Ta", "Sn", "Sn", "Sn", "Sn", "Sn", "Sn", "Sn", "Sn", "Sn", "Sn", "Sn", "Sn", "Ta", "Ta", "Ta", "Ta", "Ta", "Ta", "Sn", "Sn", "Sn", "Sn", "Sn", "Sn", "Sn", "Sn", "Sn", "Sn", "Sn", "Sn", "Ta", "Ta", "Ta", "Ta", "Ta", "Ta", "Sn", "Sn", "Sn", "Sn", "Sn", "Sn", "Sn", "Sn", "Sn"], "cartesian_positions_angstrom": [[-5.243, 7.12, -15.215], [-10.653, 8.451, -15.176], [0.088, 5.707, -14.969], [-1.954, 3.735, -14.097], [-5.937, 9.76, -14.136], [-8.588, 10.407, -14.077], [-4.578, 4.539, -13.988], [-7.279, 5.115, -14.027], [0.765, 3.05, -13.721], [-7.93, 7.758, -13.64], [-2.517, 6.479, -13.421], [-1.258, 1.063, -13.291], [-3.579, 3.115, -12.27], [-5.633, 6.085, -12.256], [-10.156, 9.32, -12.217], [-6.858, 11.152, -12.258], [-5.069, 8.344, -12.232], [-1.021, 4.555, -11.512], [1.471, 4.227, -11.169], [-5.961, 9.816, -10.138], [-5.949, 5.338, -9.842], [-2.127, 2.422, -9.794], [2.004, 2.118, -9.801], [-2.025, 6.554, -9.727], [-8.017, 6.02, -8.463], [-7.918, 9.952, -8.416], [-0.036, 1.982, -8.326], [-4.034, 5.977, -8.287], [-0.034, 6.07, -8.186], [-8.01, 7.973, -7.078], [-4.0, 4.045, -6.91], [-4.077, 8.028, -7.07], [0.032, -0.041, -7.052], [0.03, 3.995, -7.008], [-9.988, 7.998, -5.734], [-2.064, 8.02, -5.703], [-6.039, 8.007, -5.722], [2.039, 3.986, -5.722], [-1.966, 4.007, -5.676], [-6.003, 10.005, -4.164], [-2.001, 6.003, -4.164], [-6.003, 6.003, -4.164], [2.001, 2.001, -4.164], [-2.001, 2.001, -4.164], [-8.004, 6.003, -2.616], [0.0, 6.003, -2.616], [-4.002, 6.003, -2.616], [-8.004, 10.005, -2.616], [0.0, 2.001, -2.616], [-8.004, 8.004, -1.308], [-4.002, 4.002, -1.308], [-4.002, 8.004, -1.308], [0.0, 0.0, -1.308], [0.0, 4.002, -1.308], [-10.005, 8.004, 0.0], [-2.001, 8.004, 0.0], [-6.003, 8.004, 0.0], [2.001, 4.002, 0.0], [-2.001, 4.002, 0.0], [-6.003, 10.005, 1.549], [-2.001, 6.003, 1.549], [-6.003, 6.003, 1.549], [2.001, 2.001, 1.549], [-2.001, 2.001, 1.549], [-8.004, 6.003, 3.098], [0.0, 6.003, 3.098], [-4.002, 6.003, 3.098], [-8.004, 10.005, 3.098], [0.0, 2.001, 3.098], [-8.004, 8.004, 4.406], [-4.002, 4.002, 4.406], [-4.002, 8.004, 4.406], [0.0, 0.0, 4.406], [0.0, 4.002, 4.406], [-10.018, 8.034, 5.767], [-1.996, 8.001, 5.654], [-6.015, 8.024, 5.727], [1.995, 4.02, 5.704], [-1.984, 3.931, 5.697], [-1.83, 5.988, 7.131], [-6.086, 5.969, 7.192], [1.949, 2.082, 7.304], [-6.056, 10.014, 7.305], [-1.985, 1.951, 7.333], [-3.923, 5.951, 8.496], [-8.072, 10.059, 8.862], [-8.011, 5.931, 8.846], [-0.004, 5.907, 8.864], [-0.043, 2.142, 8.937], [-3.384, 4.07, 9.678], [-3.785, 7.803, 9.89], [0.032, 0.118, 10.107], [-8.176, 7.994, 10.084], [-0.935, 3.373, 10.894], [-1.899, 7.583, 11.263], [1.927, 4.605, 11.327], [-10.057, 7.944, 11.509], [0.099, 6.306, 11.517], [-4.954, 6.943, 11.775], [-6.628, 8.405, 11.815], [-2.75, 4.04, 13.016], [-7.763, 5.598, 13.216], [2.824, 2.975, 13.136], [-5.059, 4.892, 13.344], [0.161, 3.933, 13.336], [-6.444, 10.316, 13.474], [-3.036, 6.813, 13.454], [-8.444, 8.318, 13.565], [-1.729, 1.894, 13.496], [0.856, 1.067, 14.436], [-0.397, 6.385, 14.676], [-5.72, 7.631, 14.709], [-8.909, 6.84, 16.031], [-3.521, 5.491, 16.002], [1.862, 4.295, 16.012], [-7.945, 9.862, 16.036], [-6.554, 4.504, 16.003], [-1.16, 3.322, 15.986], [-5.726, 7.701, 17.589], [-0.347, 6.39, 17.613], [0.96, 1.05, 17.463], [-7.72, 5.697, 18.402], [-2.364, 4.385, 18.388], [2.967, 3.032, 18.388], [-6.38, 10.382, 18.498], [-5.047, 5.041, 18.49], [0.314, 3.722, 18.466], [-8.376, 8.372, 19.423], [-3.048, 7.046, 19.406], [-1.666, 1.706, 19.389], [-5.244, 9.237, 20.92], [-3.924, 3.929, 20.891], [1.435, 2.563, 20.886], [-6.193, 6.169, 20.913], [-0.824, 4.818, 20.883], [-7.502, 11.507, 20.901], [-8.371, 8.363, 22.433], [-3.051, 7.038, 22.402], [-1.697, 1.697, 22.371], [-5.717, 7.692, 23.353], [-0.37, 6.368, 23.279], [0.968, 1.029, 23.321], [-7.716, 5.69, 23.401], [-2.373, 4.367, 23.334], [2.971, 3.032, 23.375], [-6.376, 10.369, 24.28], [-5.03, 5.028, 24.256], [0.291, 3.701, 24.22], [-4.215, 8.108, 25.844], [-2.798, 2.763, 25.729], [-9.507, 9.479, 25.788], [-7.246, 7.249, 25.828], [-1.954, 5.959, 25.719], [-0.59, 0.638, 25.792]]}}, {"contact_face": "(001)", "contact_strains_percent": [-0.2, -3.9], "area_angstrom2": 80.1, "formula": "Ga20In25P47Sn36Ta18", "electron_barrier_eV": 1.12, "hole_barrier_eV": 0.61, "interface_energy_J_per_m2": 0.72, "k_mesh": [6, 2, 1], "largest_force_eV_per_angstrom": 0.114, "relaxation_settled": true, "thickest_mixed_layer_angstrom": 0.0, "contact_atoms": 54, "contact_atoms_over_3.6_angstrom_from_the_semiconductors": 36, "structure_from_the_learned_potential": {"lattice_angstrom": [[4.002, 4.002, 0.0], [-12.006, 8.004, 0.0], [5.295, -3.722, 41.616]], "species": ["Sn", "Sn", "Sn", "Ta", "Ta", "Ta", "Ta", "Ta", "Ta", "Sn", "Sn", "Sn", "P", "P", "P", "P", "P", "P", "In", "In", "In", "In", "In", "P", "P", "P", "P", "P", "Ga", "Ga", "Ga", "Ga", "Ga", "P", "P", "P", "P", "P", "In", "In", "In", "In", "In", "P", "P", "P", "P", "P", "Ga", "Ga", "Ga", "Ga", "Ga", "P", "P", "P", "P", "P", "In", "In", "In", "In", "In", "P", "P", "P", "P", "P", "Ga", "Ga", "Ga", "Ga", "Ga", "P", "P", "P", "P", "P", "In", "In", "In", "In", "In", "P", "P", "P", "P", "P", "Ga", "Ga", "Ga", "Ga", "Ga", "P", "P", "P", "P", "P", "In", "In", "In", "In", "In", "P", "Sn", "Sn", "Sn", "Sn", "Sn", "Sn", "Sn", "Sn", "Sn", "Ta", "Ta", "Ta", "Ta", "Ta", "Ta", "Sn", "Sn", "Sn", "Sn", "Sn", "Sn", "Sn", "Sn", "Sn", "Sn", "Sn", "Sn", "Ta", "Ta", "Ta", "Ta", "Ta", "Ta", "Sn", "Sn", "Sn", "Sn", "Sn", "Sn", "Sn", "Sn", "Sn"], "cartesian_positions_angstrom": [[-9.602, 8.366, -15.011], [-4.078, 7.015, -14.963], [1.12, 5.8, -14.593], [-4.876, 9.704, -13.935], [1.827, 2.96, -13.734], [-6.205, 5.06, -13.775], [-7.556, 10.337, -13.753], [-3.486, 4.491, -13.62], [-0.768, 3.801, -13.429], [-6.877, 7.702, -13.407], [-0.277, 1.015, -13.2], [-1.405, 6.536, -12.734], [-3.938, 8.255, -12.127], [-9.201, 9.296, -12.07], [-4.706, 6.095, -12.054], [-9.86, 7.106, -12.07], [1.104, 3.985, -11.583], [-2.333, 3.784, -11.501], [-2.0, 5.912, -9.981], [-2.196, 1.865, -9.909], [-5.908, 9.585, -9.962], [1.97, 2.213, -9.827], [-5.913, 6.636, -9.772], [-0.1, 1.928, -8.383], [-7.959, 6.029, -8.361], [-7.955, 10.057, -8.367], [-3.928, 6.039, -8.297], [-0.086, 5.965, -8.265], [-8.022, 8.034, -7.059], [-4.006, 4.018, -7.026], [-3.936, 8.042, -7.012], [0.004, -0.023, -7.005], [-0.041, 3.955, -7.025], [-9.999, 8.013, -5.715], [-1.971, 8.014, -5.689], [-5.992, 8.016, -5.739], [1.98, 3.986, -5.726], [-2.014, 3.987, -5.707], [-6.003, 10.005, -4.164], [-2.001, 6.003, -4.164], [-6.003, 6.003, -4.164], [2.001, 2.001, -4.164], [-2.001, 2.001, -4.164], [-8.004, 6.003, -2.616], [0.0, 6.003, -2.616], [-4.002, 6.003, -2.616], [-8.004, 10.005, -2.616], [0.0, 2.001, -2.616], [-8.004, 8.004, -1.308], [-4.002, 4.002, -1.308], [-4.002, 8.004, -1.308], [0.0, 0.0, -1.308], [0.0, 4.002, -1.308], [-10.005, 8.004, 0.0], [-2.001, 8.004, 0.0], [-6.003, 8.004, 0.0], [2.001, 4.002, 0.0], [-2.001, 4.002, 0.0], [-6.003, 10.005, 1.549], [-2.001, 6.003, 1.549], [-6.003, 6.003, 1.549], [2.001, 2.001, 1.549], [-2.001, 2.001, 1.549], [-8.004, 6.003, 3.098], [0.0, 6.003, 3.098], [-4.002, 6.003, 3.098], [-8.004, 10.005, 3.098], [0.0, 2.001, 3.098], [-8.004, 8.004, 4.406], [-4.002, 4.002, 4.406], [-4.002, 8.004, 4.406], [0.0, 0.0, 4.406], [0.0, 4.002, 4.406], [-9.998, 7.986, 5.703], [-2.011, 8.005, 5.716], [-5.999, 7.986, 5.715], [2.001, 4.003, 5.708], [-2.0, 4.01, 5.708], [-10.003, 9.993, 7.242], [-1.983, 2.011, 7.257], [-5.957, 9.989, 7.263], [-2.041, 6.006, 7.275], [-6.037, 5.993, 7.29], [-7.98, 9.964, 8.757], [-0.007, 6.05, 8.768], [0.021, 1.972, 8.801], [-4.045, 5.99, 8.845], [-8.009, 5.99, 8.89], [0.032, 4.05, 10.025], [-7.964, 11.918, 10.08], [-8.004, 8.052, 10.159], [-4.025, 3.992, 10.169], [-4.051, 7.954, 10.191], [2.036, 3.98, 11.33], [-1.941, 4.01, 11.332], [-10.005, 7.999, 11.451], [-2.059, 7.957, 11.525], [-6.046, 8.028, 11.543], [-1.433, 1.984, 12.785], [1.453, 2.059, 12.875], [-6.629, 5.977, 12.957], [-5.56, 10.052, 13.065], [-1.933, 5.9, 13.035], [0.418, 6.124, 14.12], [-3.006, 4.314, 15.311], [-6.698, 11.05, 15.576], [-5.52, 5.934, 15.553], [-9.659, 9.912, 15.586], [0.096, 4.096, 15.534], [-4.565, 8.667, 15.776], [-7.562, 7.995, 17.479], [-0.906, 1.29, 17.406], [-2.193, 6.715, 17.42], [-1.553, 4.002, 17.906], [-8.224, 10.642, 18.034], [-6.908, 5.354, 18.042], [-4.228, 4.718, 17.986], [1.119, 3.289, 18.043], [-5.57, 10.004, 18.16], [0.444, 6.014, 18.831], [-10.239, 8.66, 19.04], [-4.887, 7.336, 19.049], [-0.439, 2.887, 20.443], [-7.103, 9.568, 20.584], [-5.764, 4.24, 20.477], [-2.677, 5.1, 20.424], [2.649, 3.756, 20.501], [-8.031, 6.445, 20.582], [0.444, 5.995, 21.934], [-10.201, 8.644, 22.097], [-4.918, 7.359, 22.073], [-0.884, 1.324, 22.85], [-7.556, 8.009, 22.999], [-2.235, 6.667, 22.829], [-1.559, 3.993, 22.903], [-8.212, 10.675, 23.064], [-6.908, 5.332, 23.031], [-4.222, 4.653, 23.687], [1.104, 3.338, 23.705], [-5.551, 10.021, 23.994], [-2.015, 2.416, 25.284], [-8.625, 9.108, 25.542], [-3.369, 7.742, 25.374], [-11.746, 8.225, 25.448], [-6.445, 6.932, 25.459], [-1.12, 5.552, 25.286]]}, "structure_relaxed_in_r2scan": {"lattice_angstrom": [[4.002, 4.002, 0.0], [-12.006, 8.004, 0.0], [5.297, -3.733, 41.654]], "species": ["Sn", "Sn", "Sn", "Ta", "Ta", "Ta", "Ta", "Ta", "Ta", "Sn", "Sn", "Sn", "P", "P", "P", "P", "P", "P", "In", "In", "In", "In", "In", "P", "P", "P", "P", "P", "Ga", "Ga", "Ga", "Ga", "Ga", "P", "P", "P", "P", "P", "In", "In", "In", "In", "In", "P", "P", "P", "P", "P", "Ga", "Ga", "Ga", "Ga", "Ga", "P", "P", "P", "P", "P", "In", "In", "In", "In", "In", "P", "P", "P", "P", "P", "Ga", "Ga", "Ga", "Ga", "Ga", "P", "P", "P", "P", "P", "In", "In", "In", "In", "In", "P", "P", "P", "P", "P", "Ga", "Ga", "Ga", "Ga", "Ga", "P", "P", "P", "P", "P", "In", "In", "In", "In", "In", "P", "Sn", "Sn", "Sn", "Sn", "Sn", "Sn", "Sn", "Sn", "Sn", "Ta", "Ta", "Ta", "Ta", "Ta", "Ta", "Sn", "Sn", "Sn", "Sn", "Sn", "Sn", "Sn", "Sn", "Sn", "Sn", "Sn", "Sn", "Ta", "Ta", "Ta", "Ta", "Ta", "Ta", "Sn", "Sn", "Sn", "Sn", "Sn", "Sn", "Sn", "Sn", "Sn"], "cartesian_positions_angstrom": [[-9.576, 8.373, -15.008], [-4.058, 7.03, -14.932], [1.125, 5.798, -14.66], [-4.853, 9.709, -13.969], [1.83, 2.979, -13.758], [-6.166, 5.061, -13.834], [-7.542, 10.338, -13.818], [-3.47, 4.486, -13.7], [-0.786, 3.818, -13.496], [-6.835, 7.695, -13.398], [-0.252, 1.019, -13.245], [-1.406, 6.546, -12.651], [-3.915, 8.291, -12.137], [-9.206, 9.325, -12.083], [-4.658, 6.079, -12.051], [-9.839, 7.069, -12.087], [1.044, 4.045, -11.655], [-2.369, 3.741, -11.557], [-2.031, 5.902, -9.932], [-2.207, 1.852, -9.908], [-5.923, 9.548, -9.949], [1.988, 2.198, -9.835], [-5.943, 6.627, -9.802], [-0.094, 1.929, -8.422], [-7.968, 6.012, -8.356], [-7.958, 10.053, -8.361], [-3.971, 6.032, -8.286], [-0.089, 5.961, -8.263], [-8.029, 8.022, -7.052], [-4.018, 4.011, -7.015], [-3.948, 8.032, -6.999], [0.006, -0.023, -7.016], [-0.039, 3.95, -7.022], [-10.008, 8.015, -5.715], [-1.981, 8.011, -5.684], [-6.002, 8.016, -5.733], [1.985, 3.985, -5.732], [-2.018, 3.986, -5.711], [-6.003, 10.005, -4.164], [-2.001, 6.003, -4.164], [-6.003, 6.003, -4.164], [2.001, 2.001, -4.164], [-2.001, 2.001, -4.164], [-8.004, 6.003, -2.616], [0.0, 6.003, -2.616], [-4.002, 6.003, -2.616], [-8.004, 10.005, -2.616], [0.0, 2.001, -2.616], [-8.004, 8.004, -1.308], [-4.002, 4.002, -1.308], [-4.002, 8.004, -1.308], [0.0, 0.0, -1.308], [0.0, 4.002, -1.308], [-10.005, 8.004, 0.0], [-2.001, 8.004, 0.0], [-6.003, 8.004, 0.0], [2.001, 4.002, 0.0], [-2.001, 4.002, 0.0], [-6.003, 10.005, 1.549], [-2.001, 6.003, 1.549], [-6.003, 6.003, 1.549], [2.001, 2.001, 1.549], [-2.001, 2.001, 1.549], [-8.004, 6.003, 3.098], [0.0, 6.003, 3.098], [-4.002, 6.003, 3.098], [-8.004, 10.005, 3.098], [0.0, 2.001, 3.098], [-8.004, 8.004, 4.406], [-4.002, 4.002, 4.406], [-4.002, 8.004, 4.406], [0.0, 0.0, 4.406], [0.0, 4.002, 4.406], [-10.0, 7.982, 5.709], [-2.018, 8.007, 5.72], [-6.003, 7.984, 5.717], [2.0, 3.995, 5.71], [-2.001, 4.006, 5.709], [-10.003, 9.986, 7.249], [-1.98, 2.001, 7.251], [-5.967, 9.982, 7.269], [-2.06, 6.002, 7.267], [-6.063, 5.994, 7.296], [-7.986, 9.951, 8.778], [-0.016, 6.035, 8.747], [0.018, 1.944, 8.806], [-4.066, 5.981, 8.84], [-8.033, 5.99, 8.911], [0.024, 4.033, 9.996], [-7.965, 11.897, 10.108], [-8.028, 8.045, 10.196], [-4.053, 3.97, 10.141], [-4.081, 7.943, 10.192], [2.007, 3.945, 11.317], [-1.964, 3.981, 11.275], [-10.02, 8.008, 11.525], [-2.085, 7.918, 11.504], [-6.072, 8.008, 11.573], [-1.437, 1.963, 12.731], [1.409, 2.087, 12.945], [-6.588, 5.926, 12.979], [-5.538, 10.031, 13.102], [-1.977, 5.833, 12.994], [0.391, 6.165, 14.036], [-2.976, 4.264, 15.324], [-6.668, 11.15, 15.64], [-5.432, 5.953, 15.542], [-9.653, 10.003, 15.635], [0.21, 4.358, 15.659], [-4.562, 8.695, 15.757], [-7.56, 8.029, 17.373], [-0.863, 1.31, 17.308], [-2.146, 6.738, 17.362], [-1.524, 4.019, 17.876], [-8.19, 10.661, 18.054], [-6.896, 5.389, 17.977], [-4.199, 4.752, 17.992], [1.157, 3.318, 18.068], [-5.548, 10.026, 18.207], [0.473, 6.052, 18.894], [-10.226, 8.687, 19.061], [-4.864, 7.36, 19.006], [-0.397, 2.908, 20.448], [-7.092, 9.552, 20.588], [-5.723, 4.259, 20.46], [-2.706, 5.123, 20.417], [2.665, 3.807, 20.495], [-8.036, 6.48, 20.586], [0.454, 6.014, 21.93], [-10.189, 8.673, 22.113], [-4.906, 7.35, 22.074], [-0.877, 1.335, 22.845], [-7.539, 8.025, 22.978], [-2.228, 6.681, 22.798], [-1.545, 4.009, 22.89], [-8.197, 10.69, 23.075], [-6.894, 5.341, 23.012], [-4.213, 4.654, 23.739], [1.111, 3.352, 23.744], [-5.528, 10.026, 23.997], [-2.04, 2.432, 25.255], [-8.657, 9.1, 25.497], [-3.409, 7.754, 25.352], [-11.704, 8.227, 25.427], [-6.406, 6.931, 25.437], [-1.081, 5.564, 25.25]]}}, {"contact_face": "(011)", "contact_strains_percent": [4.7, -0.2], "area_angstrom2": 64.1, "formula": "Ga16In16P36Sn24Ta9", "electron_barrier_eV": 0.84, "hole_barrier_eV": 0.89, "interface_energy_J_per_m2": 0.74, "k_mesh": [6, 2, 1], "largest_force_eV_per_angstrom": 0.095, "relaxation_settled": true, "thickest_mixed_layer_angstrom": 0.0, "contact_atoms": 33, "contact_atoms_over_3.6_angstrom_from_the_semiconductors": 23, "structure_from_the_learned_potential": {"lattice_angstrom": [[4.002, 4.002, 0.0], [-8.004, 8.004, 0.0], [3.262, -4.722, 37.143]], "species": ["Sn", "Sn", "Ta", "Ta", "Sn", "Sn", "Sn", "Sn", "Ta", "Sn", "Sn", "P", "P", "P", "P", "In", "In", "In", "In", "P", "P", "P", "P", "Ga", "Ga", "Ga", "Ga", "P", "P", "P", "P", "In", "In", "In", "In", "P", "P", "P", "P", "Ga", "Ga", "Ga", "Ga", "P", "P", "P", "P", "In", "In", "In", "In", "P", "P", "P", "P", "Ga", "Ga", "Ga", "Ga", "P", "P", "P", "P", "In", "In", "In", "In", "P", "P", "P", "P", "Ga", "Ga", "Ga", "Ga", "P", "P", "P", "P", "Sn", "Sn", "Sn", "Sn", "Sn", "Sn", "Ta", "Ta", "Sn", "Sn", "Sn", "Sn", "Ta", "Ta", "Sn", "Sn", "Sn", "Sn", "Ta", "Ta", "Sn", "Sn"], "cartesian_positions_angstrom": [[-1.229, 7.92, -15.688], [2.279, 2.86, -15.584], [-0.337, 1.521, -15.23], [-3.532, 6.331, -15.217], [-1.264, 4.437, -15.193], [-6.274, 7.282, -15.048], [1.052, 5.86, -13.996], [-3.947, 8.675, -13.225], [3.856, 3.847, -13.05], [-3.838, 4.573, -12.933], [0.051, 2.888, -12.752], [-6.126, 8.053, -11.623], [-1.96, 8.082, -11.529], [2.015, 3.911, -11.431], [-1.9, 3.974, -11.349], [-5.983, 6.079, -9.966], [-1.926, 6.09, -9.912], [1.9, 5.948, -9.824], [-5.991, 9.893, -9.844], [-3.98, 6.045, -8.391], [-3.959, 10.004, -8.346], [-0.029, 1.972, -8.335], [-0.036, 6.016, -8.252], [0.006, 8.062, -7.026], [-3.975, 8.013, -7.034], [-0.0, -0.015, -7.017], [-0.019, 3.975, -7.006], [-1.988, 8.011, -5.718], [-5.988, 8.002, -5.728], [1.996, 3.994, -5.721], [-2.01, 4.004, -5.711], [-2.001, 6.003, -4.164], [-6.003, 6.003, -4.164], [2.001, 2.001, -4.164], [2.001, 6.003, -4.164], [0.0, 6.003, -2.616], [-4.002, 6.003, -2.616], [-4.002, 10.005, -2.616], [0.0, 2.001, -2.616], [0.0, 8.004, -1.308], [-4.002, 8.004, -1.308], [0.0, 0.0, -1.308], [0.0, 4.002, -1.308], [-2.001, 8.004, 0.0], [-6.003, 8.004, 0.0], [2.001, 4.002, 0.0], [-2.001, 4.002, 0.0], [-2.001, 6.003, 1.549], [-6.003, 6.003, 1.549], [2.001, 2.001, 1.549], [2.001, 6.003, 1.549], [0.0, 6.003, 3.098], [-4.002, 6.003, 3.098], [-4.002, 10.005, 3.098], [0.0, 2.001, 3.098], [0.0, 8.004, 4.406], [-4.002, 8.004, 4.406], [0.0, 0.0, 4.406], [0.0, 4.002, 4.406], [-1.998, 8.008, 5.709], [-6.004, 7.981, 5.715], [2.001, 4.001, 5.721], [-2.002, 3.998, 5.713], [-2.012, 6.008, 7.244], [1.995, 1.983, 7.244], [-5.999, 5.987, 7.278], [-1.999, 2.006, 7.266], [-4.012, 9.927, 8.809], [-0.023, 6.039, 8.804], [0.008, 1.993, 8.808], [-3.985, 6.003, 8.842], [-4.01, 11.943, 10.049], [0.004, 4.037, 10.068], [-4.008, 4.017, 10.14], [-4.023, 7.966, 10.193], [2.019, 4.024, 11.358], [-6.085, 7.893, 11.433], [-1.977, 3.974, 11.431], [-1.996, 8.131, 11.539], [-1.695, 6.072, 12.949], [1.722, 1.971, 12.918], [-1.315, 1.963, 13.038], [-2.363, 10.125, 13.387], [-3.966, 7.13, 14.912], [1.303, 4.327, 15.129], [-4.665, 10.098, 15.286], [-1.484, 5.22, 15.518], [0.039, 7.711, 15.745], [-7.234, 8.595, 15.84], [-1.221, 2.754, 17.1], [-2.196, 9.812, 17.021], [0.196, 5.364, 17.626], [-4.779, 8.39, 17.501], [-2.622, 6.216, 17.899], [2.335, 3.18, 17.905], [-7.111, 8.632, 19.23], [-0.031, 7.677, 19.311], [2.106, 5.486, 19.684], [-4.882, 6.491, 19.585], [-3.292, 8.899, 19.971], [-0.588, 4.126, 20.141]]}, "structure_relaxed_in_r2scan": {"lattice_angstrom": [[4.002, 4.002, 0.0], [-8.004, 8.004, 0.0], [3.2, -4.743, 37.145]], "species": ["Sn", "Sn", "Ta", "Ta", "Sn", "Sn", "Sn", "Sn", "Ta", "Sn", "Sn", "P", "P", "P", "P", "In", "In", "In", "In", "P", "P", "P", "P", "Ga", "Ga", "Ga", "Ga", "P", "P", "P", "P", "In", "In", "In", "In", "P", "P", "P", "P", "Ga", "Ga", "Ga", "Ga", "P", "P", "P", "P", "In", "In", "In", "In", "P", "P", "P", "P", "Ga", "Ga", "Ga", "Ga", "P", "P", "P", "P", "In", "In", "In", "In", "P", "P", "P", "P", "Ga", "Ga", "Ga", "Ga", "P", "P", "P", "P", "Sn", "Sn", "Sn", "Sn", "Sn", "Sn", "Ta", "Ta", "Sn", "Sn", "Sn", "Sn", "Ta", "Ta", "Sn", "Sn", "Sn", "Sn", "Ta", "Ta", "Sn", "Sn"], "cartesian_positions_angstrom": [[-1.244, 8.013, -15.703], [2.287, 2.864, -15.561], [-0.334, 1.547, -15.232], [-3.447, 6.387, -15.236], [-1.247, 4.398, -15.178], [-6.244, 7.253, -14.987], [1.09, 5.812, -13.939], [-3.938, 8.753, -13.222], [3.863, 3.862, -13.044], [-3.829, 4.512, -12.988], [0.045, 2.996, -12.754], [-6.132, 8.057, -11.612], [-1.961, 8.078, -11.542], [2.037, 3.872, -11.372], [-1.908, 3.988, -11.332], [-5.992, 6.059, -9.979], [-1.93, 6.102, -9.921], [1.91, 5.952, -9.843], [-6.014, 9.872, -9.81], [-3.986, 6.037, -8.396], [-3.96, 9.99, -8.344], [-0.046, 1.97, -8.32], [-0.031, 6.014, -8.266], [0.002, 8.051, -7.034], [-3.979, 8.0, -7.036], [-0.01, -0.024, -7.018], [-0.025, 3.98, -7.01], [-1.992, 8.009, -5.715], [-5.995, 8.002, -5.727], [1.988, 3.994, -5.715], [-2.015, 4.006, -5.708], [-2.001, 6.003, -4.164], [-6.003, 6.003, -4.164], [2.001, 2.001, -4.164], [2.001, 6.003, -4.164], [0.0, 6.003, -2.616], [-4.002, 6.003, -2.616], [-4.002, 10.005, -2.616], [0.0, 2.001, -2.616], [0.0, 8.004, -1.308], [-4.002, 8.004, -1.308], [0.0, 0.0, -1.308], [0.0, 4.002, -1.308], [-2.001, 8.004, 0.0], [-6.003, 8.004, 0.0], [2.001, 4.002, 0.0], [-2.001, 4.002, 0.0], [-2.001, 6.003, 1.549], [-6.003, 6.003, 1.549], [2.001, 2.001, 1.549], [2.001, 6.003, 1.549], [0.0, 6.003, 3.098], [-4.002, 6.003, 3.098], [-4.002, 10.005, 3.098], [0.0, 2.001, 3.098], [0.0, 8.004, 4.406], [-4.002, 8.004, 4.406], [0.0, 0.0, 4.406], [0.0, 4.002, 4.406], [-2.0, 8.01, 5.712], [-6.005, 7.98, 5.712], [2.001, 3.999, 5.72], [-2.003, 4.0, 5.707], [-2.017, 6.005, 7.247], [2.0, 1.977, 7.249], [-5.998, 5.992, 7.29], [-1.999, 2.008, 7.266], [-4.015, 9.931, 8.815], [-0.024, 6.035, 8.792], [0.01, 1.979, 8.802], [-3.984, 6.012, 8.846], [-4.026, 11.943, 10.073], [0.015, 4.024, 10.054], [-4.035, 4.014, 10.132], [-4.003, 7.977, 10.215], [2.004, 4.052, 11.386], [-6.078, 7.868, 11.436], [-1.983, 3.944, 11.361], [-1.983, 8.141, 11.575], [-1.71, 5.987, 12.882], [1.772, 1.95, 12.893], [-1.314, 2.029, 13.087], [-2.327, 10.156, 13.477], [-3.919, 7.196, 14.963], [1.19, 4.177, 15.121], [-4.658, 10.136, 15.31], [-1.466, 5.246, 15.468], [0.414, 7.405, 15.433], [-7.277, 8.712, 15.857], [-1.114, 2.76, 17.116], [-2.329, 9.998, 17.109], [0.192, 5.409, 17.608], [-4.821, 8.445, 17.55], [-2.601, 6.262, 17.884], [2.335, 3.219, 17.98], [-7.11, 8.69, 19.27], [-0.018, 7.718, 19.261], [2.106, 5.53, 19.694], [-4.874, 6.443, 19.599], [-3.371, 8.898, 20.063], [-0.656, 4.242, 20.182]]}}], "notes_on_the_results": {"notes": ["in cells 1 and 3 the two interfaces together are rich in the semiconductor's anions, as the search could choose among a face's endings and add atoms; a real contact with fewer to draw on could have another barrier", "the search could add or remove atoms at the chemical potentials given, as if from a reservoir, and the interface energy includes what that gained; had the two crystals been their only source, with pure elements left over or the alloy's proportions shifted, the same cells would give 0.92 J/m², or less if those elements reacted in turn", "along (001) this ordered alloy is a stack of pure planes, and the search tried only three of each face's four endings, so which parent compound's layer meets the contact, and a surplus of up to a plane, may come from that limit or from only a slight preference"]}, "run_times": ["structure search with the learned potential PET-MAD, 3 runs (101 to 154 atoms): 506 to 849 s each on 16 vCPUs (AMD EPYC).", "r²SCAN relaxation in our DFT code, 3 runs (101 to 154 atoms): 89 to 294 s each on 16 vCPUs (AMD EPYC, Intel Xeon).", "r²SCAN single point in our DFT code (154 atoms): 2,940 s on 16 vCPUs (Intel Xeon).", "r²SCAN single point in our DFT code, 2 runs (101 to 146 atoms): 155 to 180 s each on 16 vCPUs (AMD EPYC, Intel Xeon)."]}